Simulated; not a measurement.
{"stack": "SiO₂ on Si₃N₄ (model 2)", "model": "The clean cell has 264 atoms and is 11.3 × 11.3 Å in the plane. It repeats 14 Å of amorphous Si₃N₄ and 12 Å of amorphous SiO₂, with no vacuum. The two glasses are one small, fully bonded network, of about 2.8 g/cm³ in the nitride and 2.3 in the oxide. 11% of the nitride's atoms are H, which its band edges and permittivity leave out. The cell is one of 48 networks that were annealed by switching bonds under a model of springs, with 17 H atoms on chosen sorts of site. The learned potential PET-MAD relaxed the lowest, and r²SCAN chose among eight for a low energy, a clean gap and a usual density. The cell was aged until 47 anneals and pushes with PET-MAD proposed nothing that r²SCAN put 0.01 eV lower. r²SCAN then relaxed its atoms and its period. A real interface has many local structures, and this is only one.", "method": "Plane-wave PAW DFT, with waves that fade out about a cutoff of 510 eV and end at 561, the one k-point (¼, ¼, ¼) and 0.01 eV of Gaussian smearing. The meta-GGA r²SCAN and the screened hybrid HSE06 each relaxed all the atoms, at a fixed lattice. A layer's band edges are calculated apart, in the same functional on a k-mesh, and lined up by the potential at its inner atoms. They are the bulk material's, and lack a thin layer's confinement, though a monolayer's are those of the lone sheet. A crystal's have r²SCAN's shift from spin–orbit coupling, which nothing else has, and a glass's lie in the tails of its bands. The edges of amorphous Si₃N₄ are the mean highest filled and lowest empty levels of 6 bulk cells of about 110 atoms, less any on an atom that lacks a bond. They lie in its bands' tails, lack spin–orbit coupling, and in HSE06 scatter by 0.19 and 0.12 eV. Learned potentials quenched those cells, which were picked from more for a low energy and a wide gap, and DFT relaxed them. The edges of amorphous SiO₂ are the mean highest filled and lowest empty levels of 6 bulk cells of about 110 atoms, less any on an atom that lacks a bond. They lie in its bands' tails, lack spin–orbit coupling, and in HSE06 scatter by 0.03 and 0.02 eV. Learned potentials quenched those cells, which were picked from more for a low energy and a wide gap, and DFT relaxed them.", "known_errors": "Against 36 measured valence offsets at insulators, HSE06 was 0.73 eV off on average (36% of their size), mostly too low. That missed our marks, but beat predicting no change between like cases. Against 21 measured barriers for electrons, counted from either edge of the channel, HSE06 was 0.62 eV off on average (19% of their size). That missed our marks, but beat predicting no change between like cases. Laboratories differ by over 1 eV on several of these pairs, and many samples have an interlayer that these stacks lack. This stack's HSE06 barrier for holes from amorphous Si₃N₄ into amorphous SiO₂, as a mean over its interfaces, is 0.03 eV (1%) over one laboratory's measurement. At the nitride's K centre (a dangling bond on Si with three N behind it), HSE06 had the neutral's spin on that Si, as measured, at 6 of 6 sites, and the measured negative U at 2 of 6 sites (with no value at 1). The mean of its two levels was 1.22 eV too low (27% of the gap). This is no independent check. So small an interface with a glass has a dipole of its own: over the unstrained models of SiO₂ on Si(001), HSE06's barrier for holes runs from 3.4 to 4.1 eV, a range of 18%.", "band_offsets": [{"at": "interface 1, Si₃N₄ under SiO₂", "from": "amorphous Si₃N₄", "into": "amorphous SiO₂", "barrier for holes, eV": {"HSE06": 2.75, "HISS": 2.96, "TASK": 2.67, "r²SCAN": 2.51}, "barrier for electrons, eV": {"HSE06": 0.28, "HISS": 0.31, "TASK": 1.31, "r²SCAN": 0.3}}, {"at": "interface 2, Si₃N₄ under SiO₂", "from": "amorphous Si₃N₄", "into": "amorphous SiO₂", "barrier for holes, eV": {"HSE06": 2.62, "HISS": 2.86, "TASK": 2.6, "r²SCAN": 2.38}, "barrier for electrons, eV": {"HSE06": 0.41, "HISS": 0.41, "TASK": 1.39, "r²SCAN": 0.43}}], "layers": [{"material": "amorphous Si₃N₄", "heights_angstrom": [0.0, 13.7], "bulk_gap_eV": {"HSE06": 4.44, "HISS": 5.27, "TASK": 4.51, "r²SCAN": 3.55}, "HSE06's slope of an electron's energy along z, eV/nm, by a fit that is drawn towards zero where the sites scatter": -0.02}, {"material": "amorphous SiO₂", "heights_angstrom": [13.7, 25.4], "bulk_gap_eV": {"HSE06": 7.47, "HISS": 8.54, "TASK": 8.5, "r²SCAN": 6.36}, "HSE06's slope of an electron's energy along z, eV/nm, by a fit that is drawn towards zero where the sites scatter": 0.13}], "this_cell's_own_gap_at_its_k_point_eV": {"HSE06": 5.3, "HISS": 6.18, "TASK": 5.57, "r²SCAN": 4.38}, "structure_in_HSE06": {"lattice_angstrom": [[11.3, 0.0, 0.0], [0.0, 11.3, 0.0], [-0.228, 0.926, 25.441]], "symbols": ["N", "N", "N", "N", "N", "N", "N", "N", "N", "N", "N", "N", "N", "N", "N", "N", "N", "N", "N", "N", "N", "N", "N", "N", "N", "N", "N", "N", "N", "N", "N", "N", "N", "N", "N", "N", "N", "N", "N", "N", "N", "N", "N", "N", "N", "N", "N", "N", "N", "N", "N", "N", "N", "N", "N", "N", "N", "N", "N", "N", "N", "N", "N", "N", "N", "N", "N", "N", "H", "N", "H", "N", "H", "N", "H", "N", "H", "N", "H", "N", "H", "N", "H", "N", "H", "N", "H", "N", "H", "N", "H", "N", "H", "N", "H", "Si", "H", "Si", "H", "Si", "H", "Si", "Si", "Si", "Si", "Si", "Si", "Si", "Si", "Si", "Si", "Si", "Si", "Si", "Si", "Si", "Si", "Si", "Si", "Si", "Si", "Si", "Si", "Si", "Si", "Si", "Si", "Si", "Si", "Si", "Si", "Si", "Si", "Si", "Si", "Si", "Si", "Si", "Si", "Si", "Si", "Si", "Si", "Si", "Si", "Si", "Si", "Si", "Si", "Si", "Si", "Si", "Si", "Si", "Si", "Si", "Si", "Si", "Si", "Si", "Si", "Si", "Si", "Si", "Si", "Si", "Si", "Si", "Si", "Si", "Si", "Si", "Si", "Si", "Si", "Si", "Si", "Si", "Si", "Si", "Si", "Si", "Si", "Si", "Si", "Si", "Si", "Si", "Si", "Si", "Si", "Si", "O", "O", "O", "O", "O", "O", "O", "O", "O", "O", "O", "O", "O", "O", "O", "O", "O", "O", "O", "O", "O", "O", "O", "O", "O", "O", "O", "O", "O", "O", "O", "O", "O", "O", "O", "O", "O", "O", "O", "O", "O", "O", "O", "O", "O", "O", "O", "O", "O", "O", "O", "O", "O", "O", "O", "O", "O", "O", "O", "O", "O", "O", "O", "O", "O", "O", "O", "O", "O", "O", "O", "O"], "positions_angstrom": [[2.26, 5.62, 11.58], [4.27, 1.1, 6.21], [5.76, 10.71, 11.16], [1.82, 5.48, 8.66], [6.46, 8.92, 4.11], [11.19, 9.9, 5.93], [9.53, 3.5, 12.19], [2.75, 4.87, 3.58], [8.84, 11.26, 5.19], [9.58, 4.22, 1.56], [1.57, 2.99, 2.22], [1.56, 11.21, 13.29], [7.34, 2.34, 1.35], [7.35, 3.8, 6.27], [7.02, 6.42, 5.23], [5.46, 5.46, 7.3], [10.37, 1.91, 9.83], [3.22, 3.42, 10.13], [6.79, 1.73, 3.97], [11.01, 7.21, 7.15], [9.18, 2.44, 5.05], [10.76, 1.16, 6.92], [5.63, 2.65, 7.83], [4.24, 9.78, 5.87], [4.26, 0.8, 9.29], [7.7, 4.15, 8.75], [0.72, 3.52, 11.25], [9.56, 5.45, 5.2], [8.2, 1.44, 7.65], [8.6, 10.33, 11.44], [0.23, 10.18, 11.15], [8.17, 8.25, 13.1], [3.19, 3.47, 7.16], [4.49, 2.73, 2.48], [0.37, 4.34, -0.36], [7.48, 4.25, 3.49], [6.13, 11.06, 7.5], [1.95, 1.15, 10.8], [6.64, 11.4, 13.38], [10.31, 10.14, 13.65], [10.09, 5.24, 10.02], [9.21, 0.84, 2.5], [8.88, 5.5, 14.12], [0.36, 5.54, 3.04], [8.73, 6.5, 2.75], [0.27, 0.94, 4.11], [4.41, 1.61, 12.1], [10.16, 3.8, 7.42], [1.13, 2.65, 8.63], [8.99, 8.24, 5.53], [1.75, 5.91, 5.8], [0.33, 0.16, 1.24], [4.24, 7.21, 5.19], [5.05, 3.75, 5.06], [2.66, 2.4, 4.59], [4.31, 8.9, 2.93], [0.34, 3.63, 4.91], [2.05, 8.03, 7.06], [8.58, 6.17, 7.65], [6.24, 8.22, 6.71], [8.47, 11.28, -0.32], [9.76, 8.11, 10.6], [1.96, 0.5, 6.34], [10.72, 6.04, 12.34], [10.45, 0.98, 12.41], [3.08, 10.07, 10.93], [1.36, 7.83, 10.41], [6.97, 8.28, 1.23], [7.61, 8.99, 0.92], [0.1, 9.51, 8.61], [11.17, 10.49, 8.57], [1.95, 8.28, 4.18], [1.0, 8.6, 4.34], [2.81, 10.85, 3.83], [2.7, 0.37, 3.27], [4.62, 9.36, 8.74], [4.15, 8.47, 8.95], [3.25, 7.87, 12.69], [3.6, 8.52, 13.37], [1.83, 9.1, 1.5], [2.43, 9.17, 0.68], [3.69, 7.27, 10.05], [4.57, 6.83, 10.29], [8.79, 10.04, 7.53], [9.11, 9.38, 8.22], [10.8, 9.77, 2.83], [10.13, 9.13, 3.22], [7.86, 1.57, 11.24], [7.25, 2.37, 11.39], [7.23, 5.17, 0.76], [6.3, 5.02, 0.38], [2.09, 5.81, 0.87], [2.62, 6.62, 1.16], [5.85, 6.65, 2.53], [5.35, 6.01, 3.1], [7.69, 11.17, 8.13], [7.71, 11.01, 9.56], [6.01, 1.78, 2.4], [5.66, 0.43, 1.91], [8.27, 8.66, 11.38], [7.07, 8.42, 10.59], [9.27, 4.83, 8.57], [6.71, 3.33, 4.72], [4.8, 8.8, 4.61], [5.03, 1.07, 7.73], [7.48, 1.69, 21.0], [5.1, 11.37, 12.59], [3.33, 11.14, 5.46], [7.91, 4.43, 23.17], [5.57, 11.33, 22.13], [9.31, 3.64, 20.44], [4.86, 3.85, 6.82], [10.09, 3.74, -0.01], [10.97, 0.88, 16.84], [7.3, 2.85, 7.74], [7.88, 3.95, 1.79], [5.87, 8.34, 2.55], [3.79, 3.51, 3.93], [1.1, 2.44, 3.89], [1.71, 10.96, 11.55], [5.9, 6.51, 22.0], [4.5, 10.52, 9.96], [1.72, 4.8, 2.21], [9.64, 6.51, 11.06], [3.27, 6.19, 12.83], [2.84, 2.03, 6.24], [8.71, 1.29, 0.9], [3.77, 1.15, 18.47], [1.82, 5.57, 15.55], [2.96, 7.67, 17.68], [8.46, 1.23, 4.0], [0.23, 9.71, 1.29], [0.83, 4.79, 19.72], [10.15, 10.63, 12.01], [9.56, 6.78, 6.38], [9.51, 1.99, 11.37], [2.9, 11.28, 14.31], [7.52, 9.11, 22.55], [2.89, 8.4, 11.11], [2.3, 3.98, 11.51], [2.36, 3.8, 8.61], [0.79, 11.4, 23.12], [2.94, 1.15, 21.26], [0.65, 6.02, -0.03], [5.25, 5.94, 19.18], [0.41, 0.27, 5.78], [-0.05, 11.57, 13.81], [10.18, 5.73, 2.17], [0.02, 8.82, 10.16], [6.93, 11.0, 15.04], [1.26, 6.46, 7.32], [2.21, 6.4, 10.06], [10.83, 2.37, 8.13], [7.33, 1.58, 23.8], [4.95, 3.06, 20.32], [5.53, 6.7, 6.15], [0.24, 9.27, 18.24], [7.81, 6.58, 13.26], [3.09, 2.47, 1.47], [7.89, 4.88, 17.95], [2.66, 6.04, 22.08], [0.73, 2.16, 10.24], [9.18, 9.05, 14.27], [1.79, 3.05, 17.41], [1.56, 4.38, 24.59], [5.32, 9.58, 7.23], [10.07, 3.83, 5.62], [10.8, 0.19, 2.77], [10.41, 6.28, 14.05], [0.81, 8.35, 22.68], [9.45, 9.84, 5.96], [2.58, 7.42, 5.5], [10.09, 6.78, 18.32], [4.26, 10.15, 16.55], [7.31, 8.12, 5.34], [7.31, 6.61, 1.66], [9.2, 1.26, 6.29], [7.21, 5.18, 7.35], [1.29, 1.59, 25.59], [8.16, 5.67, 4.17], [0.51, 8.8, 7.14], [10.7, 4.51, 11.51], [9.87, 8.53, 20.63], [9.35, 10.96, 24.44], [8.28, 2.22, 16.17], [3.57, 1.77, 10.52], [5.74, 4.76, 13.43], [7.29, 11.35, 11.74], [2.68, 9.31, 3.01], [3.93, 2.54, 13.49], [1.21, 5.07, 4.49], [8.58, 3.9, 13.54], [5.62, 10.32, 15.71], [2.73, 0.82, 19.69], [5.87, 0.95, 23.45], [7.05, 3.94, 12.94], [2.89, 5.77, 14.35], [7.24, 3.17, 23.95], [1.12, 9.92, 22.58], [9.0, 5.97, 17.42], [6.42, 2.95, 21.0], [6.63, 5.21, 22.6], [7.16, 1.09, 15.88], [1.79, 8.68, 18.31], [10.78, 7.97, 21.85], [8.89, 4.01, 21.95], [7.82, 3.52, 17.06], [6.0, 6.73, 20.38], [0.06, 0.89, 15.27], [4.65, 5.37, 12.41], [10.66, 8.09, 17.54], [8.18, 9.93, 15.24], [4.96, 3.58, 14.23], [1.5, 11.62, 24.57], [0.08, 5.88, 18.77], [4.05, 8.61, 16.94], [2.88, 4.31, 25.58], [8.89, 5.19, 24.21], [8.06, 6.32, 11.61], [4.07, 10.52, 13.47], [10.44, 7.47, 26.27], [2.89, 10.55, 15.74], [4.97, 2.06, 19.05], [9.63, 3.06, 25.54], [6.38, 6.19, 13.94], [9.43, 1.36, 16.94], [6.44, 11.76, 20.79], [0.58, 7.98, 24.22], [8.16, 1.32, 22.43], [6.87, 7.63, 22.71], [3.74, 2.59, 21.31], [3.05, 2.05, 17.35], [9.39, 7.31, 19.69], [1.04, 2.84, 24.56], [2.19, 6.67, 16.67], [4.28, 6.26, 22.21], [8.77, 2.81, 14.73], [4.69, 4.56, 19.82], [8.39, 9.82, 23.76], [10.26, 10.19, 25.56], [2.1, 7.55, 22.18], [1.88, 4.08, 16.17], [0.33, 5.7, 14.94], [8.77, 2.11, 20.12], [8.53, 9.19, 21.26], [10.86, 9.48, 19.73], [10.92, 3.87, 20.33], [2.14, 5.06, 23.25], [3.46, 1.49, 14.61], [1.87, 5.44, 20.77], [0.49, 2.1, 17.47], [2.69, 3.39, 12.96], [1.53, 1.1, 22.05], [2.68, 1.86, 26.41], [10.48, 11.54, 23.37], [4.33, 11.08, 17.87], [8.48, 4.55, 19.42], [6.4, 5.55, 18.07], [10.09, 7.76, 14.72], [6.1, 9.86, 22.41], [3.94, 6.77, 18.65], [0.05, 10.71, 17.48], [3.98, 11.35, 21.87], [1.78, 3.88, 18.79]]}, "run_times": ["r²SCAN relaxation (264 atoms): 46 s on 16 vCPUs (AMD EPYC).", "r²SCAN single point with a search for lower states in the DFT code (264 atoms): 84 s on 16 vCPUs (AMD EPYC).", "HSE06 relaxation (264 atoms): 16 s on one H200.", "HSE06 single point with a search for lower states in the DFT code (264 atoms): 33 s on one H100.", "HISS single point with a search for lower states in the DFT code (264 atoms): 40 s on one H200.", "TASK single point with a search for lower states in the DFT code (264 atoms): 91 s on 16 vCPUs (AMD EPYC)."]}